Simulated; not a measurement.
{"formula": "LiBa2AgH6", "space_group": "Fm-3m", "property": "refractive index and optical absorption", "method": {"name": "r²SCAN by independent particles, moved to HSE06's gap, without excitons, local fields, phonons or spin–orbit coupling", "program": "dft", "known_error": "In our tests on 54 crystals with direct gaps over 1.2 eV, it missed the refractive index measured below the gap by 3% on average, while Abbe numbers were about a quarter too high, and absorption near the edge was often only half the measured."}, "notes": ["The onsets share the error of HSE06's gap. In our tests on 80 compounds of Cu or Ag, HSE06 missed the measured gap by 0.35 eV on average, and was usually too narrow.", "The remaining notes are on the crystal's structure and ground state.", "The gap in r²SCAN is typically 20 to 30% too narrow, by our tests."], "caution": "Some of these results are doubtful; see the notes after them.", "values": {"refractive_index_at_long_wavelengths": 2.34, "electronic_permittivity": 5.49, "refractive_index_at_589_nm": 2.67, "abbe_number": null, "onset_of_direct_absorption_at_1_per_μm_eV": 2.1, "onset_above_band_gap_eV": 0.04, "onset_of_direct_absorption_at_10_per_μm_eV": 2.93, "direct_absorption_at_589_nm_per_μm": 1.2, "efficiency_of_an_ideal_solar_cell_0.5_μm_thick_by_direct_absorption_percent": 19.8}, "structure": {"cell": {"a": 8.138}, "sites": [["Li", "4a", 0, 0, 0], ["Ba", "8c", 0.25, 0.25, 0.25], ["Ag", "4b", 0.5, 0.5, 0.5], ["H", "24e", 0.2477, 0, 0]], "relaxed_in": "r²SCAN", "starting_structure": "a calculated one from the Alexandria database"}, "ground_state": {"method": "r²SCAN", "program": "dft", "energy_above_hull_meV_per_atom": 36, "magnetic_order": "none"}, "notes_on_the_results": {"notes": ["Every transition is moved up by 0.48 eV, which makes the least direct gap 2.06 eV, as in HSE06. That is also its band gap.", "The transition across r²SCAN's least direct gap, at X, is allowed: its Kane energy 2|p|²/m is 1.36 eV, as a mean over polarisations.", "Up to 9 eV, the mean ε₂, smoothed by 0.1 eV, has peaks of 7.2 at 3.9 eV, 7.3 at 4.4 eV, 5.0 at 6.7 eV and 5.3 at 7.7 eV.", "Light of 589 nm lies above the direct gap, so the index there is the real part of a complex one, which we haven't tested and which can change fast with the wavelength. The index rises by 0.1926 from 656 to 486 nm, for an Abbe number of 8.7, which doesn't count, since the crystal absorbs at or near those wavelengths.", "Sunlight (AM1.5G) offers 13.3 mA/cm² above the band gap of 2.06 eV, of which a film 500 nm thick on a mirror, with no reflection at its front, absorbs 12.3. With only the radiative loss of a perfect absorber with that gap, a film's efficiency would be 19.8%."]}, "run_times": {"this_property": ["HSE06 single point with band energies (10 atoms, 4×4×4 k-mesh, bands at 1 k-point): 10 s on 16 vCPUs (Intel Xeon).", "r²SCAN single point with independent-particle optics (10 atoms, 5×5×5 k-mesh, 64 bands, k·p interpolation between the k-points): 21 s on 4 vCPUs (Intel Xeon).", "r²SCAN single point with independent-particle optics (10 atoms, 5×5×5 k-mesh, 1 k-point for the optics, 25 empty bands): 7 s on 4 vCPUs (Intel Xeon).", "Together these used 4.5 vCPU-minutes."]}}